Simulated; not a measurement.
{"formula": "ZnS", "space_group": "P6_3mc", "property": "the electronic and static permittivities, Born charges and optical vibrations at Γ", "method": {"name": "the dielectric response, starting from the crystal as relaxed in r²SCANh", "program": "our DFT code", "run_in": "r²SCANh", "by_quantity": ["birefringence: r²SCANh, of the electrons alone, at long wavelengths; in size", "refractive index: r²SCANh, of the electrons alone, at long wavelengths"], "in_general": "Perturbation theory gives the electronic permittivity and, except in most magnets, the Born charges. Where it can't take the ground state's functional, another stands in. Harmonic vibrations give the ions' part. Against measurements, r²SCAN's electronic permittivity was typically 5% off (HSE06's 2%), at worst 31% high or 66% low, and the top frequency 3%. Across 120 crystals, r²SCAN's static permittivity was typically 4% off below 20, and 21% above. Our DFT code gives the electrons' response and force constants. A repeat uses VASP. Our own scripts take slopes where runs give only forces or Berry phases, impose symmetry and sum rules, find the modes, and apply Gonze and Lee's formulas.", "caveats": ["Our DFT code calculated the response to a field and the vibrations at Γ by perturbation theory in r²SCANh, for the relaxed crystal. The field's k-mesh was a little too coarse. So the response is corrected by two thirds of the change that r²SCAN shows from that mesh to a converged one, since HSE06's electronic permittivity changed by about that share in our tests."]}, "structure": {"cell": {"a": 3.809, "c": 6.243}, "sites": [["Zn", "2b", "1/3", "2/3", 0], ["S", "2b", "1/3", "2/3", 0.3744]], "relaxed_in": "r²SCANh", "starting_structure": "a measured one from the Crystallography Open Database"}, "values": {"electronic_permittivity": 5.15, "static_permittivity": 8.2, "refractive_index": 2.27, "birefringence": 0.022, "lowest_optical_vibration_at_Γ_in_cm⁻¹": 73, "highest_vibration_at_Γ_without_the_longitudinal_shift_in_cm⁻¹": 342, "highest_vibration_at_Γ_with_the_longitudinal_shift_in_cm⁻¹": 348}, "notes_on_the_results": {"notes": ["Our DFT code calculated the response to a field and the vibrations at Γ by perturbation theory in r²SCANh, for the relaxed crystal. The field's k-mesh was a little too coarse. So the response is corrected by two thirds of the change that r²SCAN shows from that mesh to a converged one, since HSE06's electronic permittivity changed by about that share in our tests. Uncorrected, its mean is 5.14.", "Electronic permittivity ε∞, with the ions held: 5.12 in the plane of a and b and 5.22 along c, with a mean of 5.15. Well below the gap and above the vibrations, the mean gives a refractive index of 2.270, and the birefringence is 0.022, with the higher index for a field along c.", "Born charges in e, as means over directions: Zn +1.98, S −1.98. For a shift and a field along c they are +2.04 and −2.04.", "Static permittivity, with the ions free and the cell held: 8.01 in the plane of a and b and 8.49 along c, with a mean of 8.17. Of the 3.01 that the ions add to the mean, 1.92 comes from the vibration at 278 cm⁻¹ (kinetic energy 67% S and 33% Zn) and 1.09 from that at 273 cm⁻¹ (67% S and 33% Zn). The polar vibrations' mean frequency, weighted by what each adds and taken over inverse squares, is 276 cm⁻¹.", "Optical vibrations at Γ, without the longitudinal shift, in cm⁻¹: 73 (×2), 197, 273*, 278* (×2), 284 (×2), 342. Those marked * are infrared-active. The lowest one's kinetic energy is 75% Zn and 25% S, and the highest one's 97% S. With the field that a long polar wave brings, the highest frequency in any direction is 348 cm⁻¹, and that vibration's kinetic energy is 67% S and 33% Zn."]}, "run_times": {"this_calculation": ["Our DFT code, r²SCANh DFPT Γ-point phonons with their ground state (4 atoms, 245 k-points): 92 s on 16 vCPUs (Intel Xeon).", "Our DFT code, r²SCANh single point (4 atoms, 75 k-points): 39 s on 16 vCPUs (Intel Xeon).", "Our DFT code, r²SCANh DFPT permittivity and Born charges with their ground state, 2 runs (4 atoms): 77 s (75 k-points) and 6.1 min (320 k-points) on 16 vCPUs (Intel Xeon).", "Our DFT code, r²SCAN DFPT permittivity and Born charges with their ground state, 2 runs (4 atoms): 82 s (320 k-points) and 1.9 min (245 k-points, 384-point k-mesh for the field's response in a reduced basis) on 4 vCPUs (Intel Xeon).", "Together these used 2.8 vCPU-hours."]}}